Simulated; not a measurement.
{"formula": "Sc3Pd4Si4", "space_group": "Immm", "property": "relaxed structure and formation energy", "method": {"name": "r²SCAN", "program": "dft", "known_error": "On alloys and other crystals with few anions or none in our tests, it missed measured formation enthalpies by 0.05 eV per atom and volumes by 1.5% on average. Its competing phases and elements may have used one too. Put on one zero, their energies agreed within 0.13 meV per atom in nine of ten, but about one magnetic run in fifty ended in another state."}, "notes": ["A learned potential took the relaxation's first steps, and DFT finished it. No distortion of lower symmetry was looked for, except any that an order of spins or orbitals brings, so the crystal may be unstable against one.", "The hull is built from a list of measured and predicted phases of these elements, in the same method. Most of those were relaxed by a learned potential and then loosely by DFT, which in a few left the potential's cell as it was.", "In our tests the cohesive energies of 22 transition metals missed by 0.4 eV per atom on average, and a compound carries its elements' errors in proportion.", "The states at the Fermi level are averaged over about 0.1 eV.", "A label such as Sc1 counts that element's sites, in the structure's order.", "The formation energy is relative to hcp Sc (ferromagnetic in r²SCAN, unlike the real metal; the moments lower that metal by about 40 meV per Sc atom), fcc Pd (ferromagnetic in r²SCAN, unlike the real metal; the moments lower that metal by about 10 meV per Pd atom) and diamond Si.", "Our list of phases has no other structure of this formula, so none was compared."], "structure": {"cell": {"a": 3.96, "b": 6.855, "c": 13.101}, "sites": [["Sc", "2a", 0, 0, 0], ["Sc", "4j", 0.5, 0, 0.3783], ["Pd", "8l", 0, 0.2986, 0.3264], ["Si", "4h", 0, 0.1804, 0.5], ["Si", "4i", 0, 0, 0.2208]], "relaxed_in": "r²SCAN", "before_relaxation": {"source": "a calculated one from the Alexandria database", "space_group": "Immm", "cell": {"a": 3.973, "b": 6.901, "c": 13.168}, "sites": [["Sc", "2a", 0, 0, 0], ["Sc", "4j", 0.5, 0, 0.3788], ["Pd", "8l", 0, 0.2987, 0.327], ["Si", "4h", 0, 0.1799, 0.5], ["Si", "4i", 0, 0, 0.2212]]}}, "values": {"formation_energy_eV_per_atom": -0.951, "energy_above_hull_meV_per_atom": 6, "cohesive_energy_eV_per_atom": 5.24, "band_gap_eV": 0.0, "states_at_fermi_level_per_eV_per_atom": 0.49, "unenhanced_sommerfeld_coefficient_mJ_per_K2_per_mol_of_atoms": 1.16, "density_g_per_cm3": 6.28, "volume_Å3_per_atom": 16.17, "magnetic_order": "none", "dimensions_of_bonding": 3, "is_polar": false, "nearest_neighbours_Å": {"Pd–Si": 2.41, "Sc–Si": 2.83}, "neighbours": {"Sc1": "6 Si (2 at 2.89 and 4 at 2.95 Å) and 8 Pd at 3.32 Å", "Sc2": "6 Si (4 at 2.83 and 2 at 2.86 Å), 6 Pd (4 at 2.93 and 2 at 3.02 Å) and 1 Sc at 3.19 Å", "Pd": "4 Si (1 at 2.41, 1 at 2.47 and 2 at 2.49 Å), 3 Pd (1 at 2.76 and 2 at 2.89 Å) and 5 Sc (2 at 2.93, 1 at 3.02 and 2 at 3.32 Å)", "Si1": "2 Pd at 2.41 Å, 1 Si at 2.47 Å and 6 Sc (4 at 2.83 and 2 at 2.95 Å)", "Si2": "6 Pd (2 at 2.47 and 4 at 2.49 Å) and 3 Sc (2 at 2.86 and 1 at 2.89 Å)"}, "lowest_mixture_of_other_formulas": [{"formula": "Sc5Pd9Si7", "space_group": "P-6", "share_of_atoms": 0.509, "formation_energy_eV_per_atom": -0.944, "structure_is_by_analogy": true}, {"formula": "Sc5Pd4Si6", "space_group": "Immm", "share_of_atoms": 0.455, "formation_energy_eV_per_atom": -0.992}, {"formula": "Pd2Si", "space_group": "P-62m", "share_of_atoms": 0.036, "formation_energy_eV_per_atom": -0.683, "structure_is_from": "the Materials Project"}], "energy_above_that_mixture_meV_per_atom": 6}, "notes_on_the_results": {"notes": ["The relaxed crystal is itself among the listed phases, one built by analogy with a form of Sc₃Ni₄Si₄.", "No lower state came from starting with parallel or opposed spins."]}, "run_times": {"relaxation_and_ground_state": ["The learned potential PET-MAD, first guess at the structure, which DFT may not use (11 atoms): 18 s on 4 vCPUs (AMD EPYC).", "r²SCAN single point, 8 runs (11 atoms): from 11 s (48 k-points, spin-polarised) to 28 s (540 k-points) on 4 vCPUs (AMD EPYC), summing to 2.3 min.", "r²SCAN single point, 4 runs (22 atoms, spin-polarised, light settings): from 18 s (96 k-points) to 24 s (144 k-points) on 16 vCPUs (AMD EPYC), summing to 79 s.", "r²SCAN relaxation (11 atoms, 240 k-points, 5 steps): 11 s on 16 vCPUs (AMD EPYC).", "r²SCAN single point with band energies (11 atoms, 240 k-points, bands at 210 k-points): 9 s on 16 vCPUs (AMD EPYC).", "Together these used 37 vCPU-minutes."]}}